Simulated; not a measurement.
{"formula": "MnSbSe3", "space_group": "Pnma", "property": "band gap", "method": {"name": "HSE06, without phonons or spin–orbit coupling", "program": "dft", "known_error": "In our tests HSE06 and r²SCAN disagreed on which magnets are half-metals, as on Co₂MnSi and Co₂FeSi, and we have no test of one spin's gap against measurement."}, "notes": ["HSE06 exaggerates a metal's splitting of the spins, and can make a half-metal of one that really has no such gap, or no moments.", "The calculation keeps the crystal's symmetry, so it could miss a gap that needs orbitals or charges to order, or atoms to pair.", "The remaining notes are on the crystal's structure and ground state.", "Without a U, r²SCAN+rVV10 can turn an insulating sulfide or selenide with moments into a metal, as r²SCAN did GaV₄S₈ in our tests, though most such metals had no gap in HSE06 either.", "r²SCAN+rVV10 can give a metal moments that are too large, or that the real one lacks, and can choose the wrong order."], "structure": {"cell": {"a": 9.277, "b": 3.869, "c": 13.277}, "sites": [["Mn", "4c", 0.1527, 0.25, 0.0433], ["Sb", "4c", 0.0258, 0.25, 0.6497], ["Se", "4c", 0.1684, 0.25, 0.4759], ["Se", "4c", 0.2897, 0.25, 0.209], ["Se", "4c", 0.5007, 0.25, 0.6111]], "relaxed_in": "r²SCAN+rVV10", "starting_structure": "a calculated one from the Alexandria database"}, "values": {"band_gap_eV": 0.0, "gap_of_one_spin_eV": 1.92}, "ground_state": {"method": "r²SCAN+rVV10", "program": "dft", "energy_above_hull_meV_per_atom": 9, "band_gap_eV": 0.0, "band_gap_with_spin_orbit_eV": 0.0, "magnetic_order": "ferromagnetic"}, "notes_on_the_results": {"notes": ["It is a half-metal in HSE06: the minority spin has a gap of 1.92 eV, with the Fermi level about 0.8 eV above the gap's lower edge.", "In r²SCAN+rVV10 it is a half-metal too."]}, "run_times": {"this_property": ["HSE06 single point with band energies, 2 runs (20 atoms, 32 k-points, bands at 12 k-points, spin-polarised): 99 s to 1.9 min each on 32 vCPUs (AMD EPYC).", "PBEsol+U single point, 2 runs (20 atoms, 6 k-points, spin-polarised): 12 to 14 s each on 4 vCPUs (AMD EPYC).", "PBEsol+U search for the lowest filling of the orbitals (20 atoms, 6 k-points, spin-polarised, light settings): 20 s on 4 vCPUs (AMD EPYC).", "Together these used 2.0 vCPU-hours."]}}